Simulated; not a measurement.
{"formula": "CaFeSi2O6", "space_group": "C2/c", "property": "relaxed structure and ground state", "method": {"name": "r²SCAN+U (U = 2.5 eV on Fe)", "program": "dft", "in_general": "The crystal is relaxed with density functional theory in a plane-wave PAW code, using r²SCAN+U, with spin. That is r²SCAN, a meta-GGA functional, with Dudarev's U of 1.4 eV on Ti, 1 eV on V, 1 eV on Cr, 1.7 eV on Mn, 2.5 eV on Fe, 2.3 eV on Co, 2.4 eV on Ni, 2.7 eV on Mo and 3 eV on W. DFT starts from a learned potential's guess (PET-MAD or PET-OMat) where that lies near the starting structure, and from the starting structure too where the guess goes far. A few collinear magnetic orders are tried wherever a moment survives, and the relaxation keeps the starting symmetry unless such an order, or an order of the orbitals, lowers it. All this is at 0 K, for perfectly ordered crystals, without zero-point energy, spin–orbit coupling or long-range dispersion forces. Each U acts on the metal's d orbitals, made orthogonal to its neighbours' orbitals. Shinagawa et al. fitted the values to oxides' enthalpies and cathodes' voltages (2026, arXiv:2611.35542), and we refitted V's and Fe's to measured enthalpies, since theirs act on other orbitals and are too strong on these. With a U the d electrons can settle in several states. So where a magnetic ion's electrons have a choice of orbitals, or a magnet has little or no gap, the DFT code searches for the lowest state within the cell. Where its orbitals have less symmetry than the crystal, the atoms are free to follow. Bonding puts some charge into orbitals that are formally empty, most often under 0.4 of an electron for each orbital and spin, but up to about 0.75 in those that point at the anions around trivalent or tetravalent Mn or Ni. So a d shell's printed occupations add up to more than its ion's count, by about 0.3 for a divalent ion in an oxide, 1 for a trivalent one, 2 for a tetravalent one, and 2 to 4.5 where it is formally empty.", "caveats": ["The reference energies of O₂, F₂, Cl₂ and each metal with a U, and most values of U, were fitted to measured formation enthalpies, which may have included this crystal's.", "Iron's U was chosen here to suit measured enthalpies, one measured voltage and the measured band gap of Fe₂O₃."]}, "structure": {"cell": {"a": 9.85, "b": 9.031, "c": 5.256, "beta": 104.67}, "sites": [["Ca", "4e", 0, 0.1999, 0.25], ["Fe", "4e", 0, 0.5911, 0.25], ["Si", "8f", 0.2118, 0.0927, 0.7658], ["O", "8f", 0.1199, 0.4085, 0.1545], ["O", "8f", 0.1359, 0.2461, 0.6751], ["O", "8f", 0.15, 0.0199, 0.0061]], "relaxed_in": "r²SCAN+U (U = 2.5 eV on Fe)", "starting_structure": "a measured one from the Crystallography Open Database", "before_relaxation": {"space_group": "C2/c", "cell": {"a": 9.845, "b": 9.029, "c": 5.245, "beta": 104.78}, "sites": [["Ca", "4e", 0, 0.1997, 0.25], ["Fe", "4e", 0, 0.5925, 0.25], ["Si", "8f", 0.2122, 0.0924, 0.7675], ["O", "8f", 0.1196, 0.4099, 0.1523], ["O", "8f", 0.1372, 0.2464, 0.6768], ["O", "8f", 0.1499, 0.0197, 0.0074]]}}, "values": {"volume_Å3_per_atom": 11.31, "density_g_per_cm3": 3.64, "formation_energy_eV_per_atom": -2.93, "band_gap_eV": 3.14, "least_direct_gap_eV": 3.15, "magnetic_order": "antiferromagnetic", "net_spin_moment_μB_per_formula_unit": 0.0, "largest_atomic_spin_moment_μB": 3.48}, "measured": ["Measured at 298 K: a = 9.845 Å, b = 9.029 Å, c = 5.245 Å and β = 104.78° (Redhammer, American Mineralogist, 2006; COD 9010072). The relaxed volume is 0.3% larger. In the measured cell, the relaxed fractional coordinates put every atom within 0.02 Å of its measured place."], "notes_on_the_results": {"notes": ["Relaxed CaFeSi₂O₆: space group C2/c, 20 atoms in the primitive cell, 11.31 Å³ per atom, 3.64 g/cm³", "Neighbours: Ca has 8 O (4 at 2.33 to 2.34 and 4 at 2.63 to 2.73 Å). Fe has 6 O (2 at 2.09, 2 at 2.15 and 2 at 2.16 Å) [FeO₆ octahedron, angles 80 to 95°]. Si has 4 O at 1.59 to 1.69 Å [SiO₄ tetrahedron, angles 104 to 117°]. O1 has 1 Si at 1.60 Å, 2 Fe at 2.15 and 2.16 Å and 1 Ca at 2.34 Å. O2 has 1 Si at 1.59 Å, 1 Fe at 2.09 Å and 1 Ca at 2.33 Å. O3 has 2 Si at 1.67 and 1.69 Å (136° apart) and 2 Ca at 2.63 and 2.73 Å. The shortest Fe–Fe distance is 3.10 Å, Si–Si 3.12 Å, Ca–Si 3.13 Å, Ca–Fe 3.24 Å and Fe–Si 3.30 Å.", "Formation energy: −2.930 eV per atom, from fcc Ca (space group Fm-3m), Fe's fitted energy, Si (space group Fd-3m) and O₂'s fitted energy.", "Magnetism: antiferromagnetic, with no net moment. Spins are parallel out to 5.26 Å, and opposed in all of the Fe–Fe pairs at 5.73 Å and in all at 6.68 Å. The spins form alternating (100) layers, 4.8 Å apart. The moments within atomic spheres, whose radii are about 0.4 of each atom's shortest bond and so grow with it, are Fe ±3.48, O1 ±0.05 μB.", "This is the lowest state found from 11 collinear starts. On the structure relaxed from parallel spins, rougher runs with fewer k-points give the states these energies in meV per Fe, by the share of Fe–Fe pairs that are opposed: this order (none at 3.10 Å, all at 5.73 Å and all at 6.68 Å), −1.8; none at 3.10 Å, half at 5.73 Å and half at 6.68 Å, −0.8; parallel, 0; half at 3.10 Å, all at 5.73 Å and half at 6.68 Å, +2.9; all at 3.10 Å, all at 5.73 Å and none at 6.68 Å, +7.2. With the full k-points, and relaxed only where that promised a gain, this state lies 1.7 meV per Fe below parallel spins. Relaxing this order promised next to no gain, so its structure is the one to which the parallel start relaxed. The list leaves out further states, from +3.1 up.", "Occupations of the d shells' natural orbitals, out of 1 for each spin, with U = 2.5 eV on Fe: Fe, majority 1.00 × 3, 0.99 × 2 and minority 0.99, 0.10, 0.09, 0.03 × 2.", "These electrons may settle in several states, and this is the lowest that a search found in this cell. A run that starts from free atoms' orbitals, with high parallel spins, ends instead in another insulating state. That lies 71 meV per atom above the lowest state that a search of the orbitals finds, with both on a starting guess that a learned potential had relaxed and DFT hadn't.", "Band gap (r²SCAN+U): 3.14 eV, indirect. The least direct gap is 3.15 eV. That is in the zone of the magnetic cell, which is twice as large as the crystal's primitive cell and folds its bands."]}, "run_times": {"this_calculation": ["r²SCAN+U single point, 13 runs: from 7 s (20 atoms, 30 k-points, light settings) to 6.1 min (20 atoms, 45 k-points, spin-polarised) on 4 vCPUs, summing to 12 min.", "r²SCAN+U single point, 10 runs (spin-polarised): from 7 s (40 atoms, 15 k-points, light settings) to 32 s (40 atoms, 90 k-points) on 16 vCPUs, summing to 2.6 min.", "r²SCAN+U search for the lowest filling of the orbitals, 2 runs (spin-polarised, light settings): 14 s (40 atoms, 6 k-points) and 45 s (20 atoms, 12 k-points) on 4 vCPUs.", "r²SCAN+U relaxation (20 atoms, 45 k-points, spin-polarised, 8 steps): 75 s on 16 vCPUs (Intel Xeon).", "r²SCAN+U single point with band energies, 2 runs (40 atoms, 90 k-points, spin-polarised): 52 s (bands at 25 k-points) and 61 s (bands at 81 k-points) on 16 vCPUs (AMD EPYC).", "Together these used 2.4 vCPU-hours."]}}